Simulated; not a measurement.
{"formula": "HfZrS6", "space_group": "Pm", "property": "Raman spectrum", "method": {"name": "harmonic modes at Γ, from force constants by displacements in r²SCAN+rVV10, and Born charges and Raman tensors by perturbation theory in r²SCAN, with Placzek's formula for a powder's areas at 532 nm and 300 K, off resonance", "program": "The DFT code, with our own scripts for the modes, their symmetries and their areas", "known_error": "In our tests on 40 insulators, half of 110 measured Raman lines were met within 1.4%, and nine in ten within 7%; the line of largest area was the one that is measured strongest in 8 of 10 crystals (whose spectra we took from memory), and no efficiency was set against a measured one."}, "notes": ["Strongest means of largest area. Widths aren't calculated, and a narrow line may stand taller.", "Only a few kinds of bond are examined in naming a mode's motion, so it may also stretch others.", "Polar modes are given at their transverse frequencies, with only the Raman area that is scattered within about 15 cm⁻¹ of those. Their longitudinal and oblique waves scatter at other frequencies, and are left out of the lines, the total and the shares.", "Stability away from Γ wasn't calculated.", "The values leave out spin–orbit coupling.", "The remaining notes are on the crystal's structure and ground state.", "The gap in r²SCAN+rVV10 is typically 20 to 30% too narrow, by our tests."], "caution": "Some of these results are doubtful; see the notes after them.", "structure": {"cell": {"a": 5.125, "b": 3.616, "c": 9.001, "beta": 97.41}, "sites": [["Hf", "1a", 0, 0, 0], ["Zr", "1b", 0.4303, 0.5, 0.6905], ["S", "1a", 0.1865, 0, 0.516], ["S", "1a", 0.478, 0, 0.9007], ["S", "1a", 0.5898, 0, 0.5132], ["S", "1b", 0.2441, 0.5, 0.1722], ["S", "1b", 0.839, 0.5, 0.175], ["S", "1b", 0.9532, 0.5, 0.7931]], "relaxed_in": "r²SCAN+rVV10", "starting_structure": "a calculated one from the Materials Project"}, "values": {"lines_allowed_by_symmetry": 21, "strongest_line_cm-1": 536, "strongest_line_percent_of_area": 35, "strongest_line_efficiency_1e-9_per_cm_per_sr": 2800, "total_efficiency_1e-9_per_cm_per_sr": 8100, "lines": [{"frequency_cm-1": 78, "symmetry": "A′", "area_percent_of_strongest": 1, "kinetic_energy_and_motion": "S 58%, Hf 25%, Zr 17%"}, {"frequency_cm-1": 89, "symmetry": "A″", "area_percent_of_strongest": "<1", "kinetic_energy_and_motion": "S 36%, Hf 32%, Zr 31%"}, {"frequency_cm-1": 101, "symmetry": "A′", "area_percent_of_strongest": "<1", "kinetic_energy_and_motion": "S 89%"}, {"frequency_cm-1": 112, "symmetry": "A′", "area_percent_of_strongest": "<1", "kinetic_energy_and_motion": "S 67%, Zr 17%, Hf 16%"}, {"frequency_cm-1": 118, "symmetry": "A″", "area_percent_of_strongest": 3, "kinetic_energy_and_motion": "S 100%; turns S₂ groups"}, {"frequency_cm-1": 138, "symmetry": "A′", "area_percent_of_strongest": 25, "kinetic_energy_and_motion": "S 38%, Hf 32%, Zr 30%"}, {"frequency_cm-1": 143, "symmetry": "A″", "area_percent_of_strongest": 5, "kinetic_energy_and_motion": "S 100%; turns S₂ groups"}, {"frequency_cm-1": 209, "symmetry": "A″", "area_percent_of_strongest": 8, "kinetic_energy_and_motion": "S 73%, Hf 27%; shifts S₂ groups"}, {"frequency_cm-1": 224, "symmetry": "A″", "area_percent_of_strongest": 1, "kinetic_energy_and_motion": "S 98%; stretches Zr–S"}, {"frequency_cm-1": 235, "symmetry": "A′", "area_percent_of_strongest": 2, "kinetic_energy_and_motion": "S 100%; stretches Hf–S and Zr–S"}, {"frequency_cm-1": 237, "symmetry": "A″", "area_percent_of_strongest": 8, "kinetic_energy_and_motion": "S 95%; stretches Zr–S and Hf–S"}, {"frequency_cm-1": 245, "symmetry": "A″", "area_percent_of_strongest": 2, "kinetic_energy_and_motion": "S 57%, Zr 43%; stretches Zr–S"}, {"frequency_cm-1": 256, "symmetry": "A′", "area_percent_of_strongest": 7, "kinetic_energy_and_motion": "S 82%, Hf 18%; stretches Hf–S"}, {"frequency_cm-1": 261, "symmetry": "A′", "area_percent_of_strongest": 18, "kinetic_energy_and_motion": "S 79%, Hf 20%; shifts S₂ groups"}, {"frequency_cm-1": 283, "symmetry": "A′", "area_percent_of_strongest": 21, "kinetic_energy_and_motion": "S 74%, Zr 25%; shifts S₂ groups"}, {"frequency_cm-1": 290, "symmetry": "A′", "area_percent_of_strongest": 2, "kinetic_energy_and_motion": "S 69%, Zr 29%; stretches Zr–S and Hf–S"}, {"frequency_cm-1": 318, "symmetry": "A′", "area_percent_of_strongest": 18, "kinetic_energy_and_motion": "S 93%; stretches Hf–S"}, {"frequency_cm-1": 330, "symmetry": "A′", "area_percent_of_strongest": 5, "kinetic_energy_and_motion": "S 92%; stretches Zr–S"}, {"frequency_cm-1": 348, "symmetry": "A′", "area_percent_of_strongest": 4, "kinetic_energy_and_motion": "S 78%, Zr 20%; stretches Zr–S"}, {"frequency_cm-1": 529, "symmetry": "A′", "area_percent_of_strongest": 56, "kinetic_energy_and_motion": "S 100%; stretches S–S"}, {"frequency_cm-1": 536, "symmetry": "A′", "area_percent_of_strongest": 100, "kinetic_energy_and_motion": "S 99%; stretches S–S"}], "optical_modes_by_where_symmetry_allows_them": {"Raman and infrared": "14A′ + 7A″"}, "mean_electronic_permittivity": 6.89}, "ground_state": {"method": "r²SCAN+rVV10", "program": "dft", "energy_above_hull_meV_per_atom": 0, "magnetic_order": "none"}, "notes_on_the_results": {"notes": ["In the vibration at 536 cm⁻¹, with the largest move of an atom taken as 0.1 Å, the first-order changes of length include +0.06 to +0.20 Å for S–S (2.07 to 2.08 Å long), 0.00 to +0.02 Å for Hf–S (2.58 to 2.71 Å long, and changing most at 2.60) and −0.01 to +0.05 Å for Zr–S (2.61 to 2.72 Å long, and changing most at 2.61).", "For the three strongest lines, the sites with at least 15% of the kinetic energy are: S1 (45%) and S3 (45%) in the A′ line at 536 cm⁻¹; S5 (46%) and S4 (46%) in the A′ line at 529 cm⁻¹; Hf (32%), Zr (30%) and S1 (17%) in the A′ line at 138 cm⁻¹. An element's sites are numbered in the structure's order.", "With a least direct gap of only 1.49 eV in r²SCAN+rVV10, the Raman strengths are rough, and in our test a gap of 1.2 eV gave ZnO the wrong strongest line. They grow fast as a gap narrows, so any error in the gap shows in them, and a laser of 2.33 eV that is near the real gap, or above it, gives other strengths, by resonance."]}, "run_times": {"this_property": ["r²SCAN+rVV10 finite-difference Γ-point phonons with their ground state (8 atoms, 150 k-points): 2.1 min on 16 vCPUs (Intel Xeon).", "r²SCAN DFPT permittivity and Born charges with their ground state (8 atoms, 150 k-points, further k-points of its own for the field's response): 42 s on 16 vCPUs (AMD EPYC).", "r²SCAN DFPT Raman tensors and χ⁽²⁾ with their ground state (8 atoms, 105 k-points, 540-point k-mesh for the density and further k-points of its own for the field's response): 4.2 min on 16 vCPUs (Intel Xeon).", "Together these used 1.8 vCPU-hours."]}}